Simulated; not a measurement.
{"material": "amorphous SiO₂/largely crystalline HfO₂ with an oxide layer of 75% Te and 25% Ga", "family": "dipole layers between amorphous silica and largely crystalline hafnia", "design": {"dopant": "Ga", "codopant": "Te", "share": 75}, "added_cations_1e14_per_cm2": {"Ga": 1.81, "Te": 5.44}, "method": "Learned potentials made this structure. NEP89 quenched the two films, and PET-MAD relaxed them, and then, with every mass set to 25 u, melted the middle of the stack at 5000 K, held it at 3200 K for 4.5 ps, cooled it to 1400 K in 9 ps and then to 100 K, and relaxed it. r²SCAN at 500 eV (PAW, Γ point, dipole correction) then relaxed it for up to 12 steps, towards 0.12 eV/Å. Atoms tagged 0 stayed where the potentials put them, and those tagged 2 moved as one body. The undoped stacks' and crystalline oxides' values were calculated beforehand in the DFT code, with the same PAW files. A threshold shift is the vacuum step of a blank, which is the same stack with a layer of HfO₂, less this stack's.", "check_against_measurements": "This method missed its check: for six elements, differences between mean shifts were 0.32 V off, where 0.25 was allowed and predicting no change gives 0.44. That supports a large change's direction, and not its size. The other quantities are unchecked. No measured shift was compared for Ga. No measured shift was compared for Te.", "limits": "There is no silicon channel, gate metal or fixed charge, and the layer was put at the interface by hand. The potentials have no explicit long-range electrostatics. PET-MAD's energies favour large dipoles more than r²SCAN's do, so it probably exaggerates differences between layers. The slab's free faces can set its gap. The melt's height is fixed by an assumed volume for each oxide, which the added thickness mostly repeats.", "note": "This is one small glass. Its step scatters from glass to glass by 0.6 to 1.2 V, depending on the layer, so only the mean of many is a prediction. A state's shares are as the DFT code divides it among the atoms, and another division would give other shares.", "zero_of_the_shifts": "The blank only adds HfO₂ to HfO₂, which should shift nothing, yet its vacuum step lies 0.26 ± 0.05 V from that of the stack with no layer, for an unknown cause. So the zero of these shifts is unsure by about that much, and those from the blank were mostly more negative than the measured ones.", "threshold_shift_of_all_cells_V": {"mean": -0.64, "standard_error": 0.068, "cells": 127, "mean_from_the_stack_with_no_layer": -0.374}, "r2SCAN": {"vacuum_step_hafnia_less_silica_eV": -0.127, "slab_gap_eV": 2.668, "highest_filled_state_shares": {"O": 0.75, "Si": 0.0, "Hf": 0.06, "Ga": 0.0, "Te": 0.19}, "lowest_empty_state_shares": {"O": 0.47, "Si": 0.02, "Hf": 0.02, "Ga": 0.04, "Te": 0.44}, "threshold_shift_V": -1.238, "largest_force_left_eV_per_angstrom": 0.085, "dopants": {"Ga": {"effective_coordination_number": 4.35, "oxygen_bond_angstrom": 1.886, "share_of_its_oxygens_on_Si": 0.12, "share_of_its_oxygens_on_Hf": 0.38}, "Te": {"effective_coordination_number": 3.33, "oxygen_bond_angstrom": 1.926, "share_of_its_oxygens_on_Si": 0.2, "share_of_its_oxygens_on_Hf": 0.5}}, "Si_O_Si_bridges": 45, "oxygens_on_one_Si": 6, "O_O_bonds": 0}, "structure_from_the_learned_potentials": {"cell_angstrom": [10.5, 10.5, 30.0], "elements": "O O O O O Si Si O Si Si Si Si O O O O O O Si O O O Si O Si Si O Si Si O O O O O O Si O O O O Si O O O O Si Si Si O O O Si Si Si O O O O O O O Si O O O Si O O Si Si O O Hf O O O Hf Hf O O O O Hf O O Hf O O Hf O Hf O O O Hf O O O O O Hf Hf O O O O O O O Hf O O O O O O O Hf Hf Hf Hf O O O O O Hf O O Hf Hf O O Hf Hf O O Hf Hf O Hf Hf O O O Ga O O O Te O O O O Ga O O Te O O Te O Te O O Te Te", "tags": "00011101110100101100001110110011101000110001010010101100001001111000111112211211212111211122221112222112222221121112112221112222221211211211122111111111111111111111111", "positions_angstrom": [[0.65, 7.372, 8.784], [7.923, 1.244, 9.012], [8.606, 9.774, 5.999], [1.022, 5.845, 13.225], [2.315, 0.152, 11.457], [7.587, 6.796, 10.218], [7.054, 9.508, 6.442], [7.545, 5.481, 11.208], [8.19, 2.816, 9.292], [6.188, 6.539, 14.058], [3.577, 5.791, 7.374], [2.894, 9.326, 12.195], [9.646, 9.429, 8.307], [1.666, 3.479, 5.447], [9.0, 7.569, 10.308], [0.365, 2.667, 7.545], [0.508, 3.423, 12.472], [4.619, 5.977, 10.607], [6.63, 6.561, 7.177], [2.725, 1.775, 7.069], [2.504, 6.864, 6.775], [7.392, 6.573, 8.622], [1.107, 7.352, 13.812], [10.408, 1.263, 11.283], [7.175, 4.249, 12.268], [6.426, 0.661, 8.75], [5.608, 1.071, 10.164], [9.837, 2.767, 11.612], [10.016, 9.482, 6.739], [9.395, 3.806, 5.674], [9.507, 3.261, 10.105], [6.836, 3.353, 9.965], [5.164, 7.002, 12.908], [0.58, 0.2, 6.556], [5.808, 3.282, 12.116], [1.262, 1.297, 7.558], [8.175, 3.65, 7.988], [7.003, 2.709, 5.748], [4.192, 3.393, 10.004], [6.419, 7.818, 10.718], [0.353, 3.848, 6.399], [1.536, 0.612, 8.987], [5.041, 6.431, 7.466], [3.734, 9.867, 13.486], [3.737, 4.37, 6.628], [5.007, 7.357, 11.348], [5.783, 1.675, 6.057], [3.136, 2.977, 6.063], [8.434, 3.17, 12.406], [4.432, 2.27, 5.33], [1.739, 8.328, 12.685], [7.929, 3.869, 6.401], [3.516, 4.872, 10.2], [0.992, 0.296, 10.523], [6.676, 9.743, 8.015], [6.801, 7.912, 6.272], [5.627, 1.62, 7.692], [6.175, 0.134, 5.616], [1.993, 7.386, 15.123], [0.434, 5.36, 7.015], [0.163, 8.031, 6.322], [10.112, 8.395, 9.481], [0.331, 9.332, 10.556], [6.889, 5.092, 13.669], [3.912, 8.534, 11.211], [0.928, 6.899, 7.228], [2.892, 5.455, 8.806], [7.207, 5.324, 6.29], [5.521, 2.676, 10.594], [1.686, 4.462, 12.806], [2.487, 4.699, 11.423], [2.57, 3.784, 14.031], [1.628, 10.381, 20.586], [1.592, 0.173, 22.657], [10.336, 8.278, 24.667], [7.114, 3.979, 20.145], [6.671, 2.347, 18.865], [3.339, 1.59, 23.14], [3.18, 6.544, 20.968], [10.405, 1.298, 21.013], [6.84, 0.22, 24.612], [1.476, 5.021, 16.433], [10.337, 6.838, 23.143], [7.355, 7.725, 14.161], [1.642, 8.958, 19.11], [8.689, 5.218, 20.517], [5.087, 7.953, 22.853], [6.828, 9.305, 20.694], [3.331, 7.786, 19.421], [1.761, 10.243, 15.532], [5.088, 9.426, 24.242], [8.599, 5.424, 22.657], [3.338, 0.22, 24.613], [8.585, 7.95, 22.855], [3.241, 2.496, 19.234], [3.433, 9.287, 20.815], [8.598, 1.55, 19.204], [6.834, 8.279, 24.67], [5.088, 2.704, 22.85], [6.84, 5.469, 24.612], [5.088, 4.175, 24.24], [1.586, 5.113, 20.494], [1.594, 3.69, 18.964], [10.341, 5.469, 24.617], [3.338, 5.471, 24.615], [3.339, 8.28, 24.668], [8.599, 0.173, 22.657], [1.59, 5.423, 22.658], [10.34, 0.218, 24.615], [10.468, 2.472, 19.338], [10.332, 3.965, 20.79], [8.588, 2.701, 22.855], [5.222, 6.445, 19.006], [1.475, 6.458, 18.9], [9.08, 3.285, 15.794], [1.588, 7.951, 22.856], [10.364, 6.569, 20.969], [5.083, 8.115, 16.724], [3.337, 6.84, 23.142], [6.836, 6.84, 23.143], [1.588, 9.425, 24.242], [3.296, 3.968, 20.709], [4.984, 1.169, 18.902], [4.926, 3.65, 18.856], [5.093, 0.177, 22.657], [10.34, 3.028, 24.664], [8.589, 9.424, 24.242], [6.836, 3.03, 24.666], [1.591, 2.701, 22.853], [1.591, 4.174, 24.242], [10.348, 7.906, 19.373], [3.34, 3.029, 24.666], [7.064, 6.576, 20.964], [5.113, 10.426, 20.506], [6.837, 1.591, 23.141], [4.616, 9.902, 15.972], [10.338, 9.319, 20.844], [8.592, 4.175, 24.242], [6.987, 7.834, 19.274], [10.104, 1.046, 16.972], [8.576, 0.003, 20.542], [10.34, 1.588, 23.14], [5.089, 5.426, 22.656], [6.726, 1.331, 20.896], [3.071, 2.618, 16.758], [0.282, 9.866, 16.555], [9.355, 4.064, 18.516], [6.872, 3.962, 17.383], [9.038, 9.595, 15.672], [3.412, 0.466, 15.028], [1.566, 1.164, 19.008], [5.083, 8.889, 18.799], [7.01, 7.951, 17.147], [0.19, 8.103, 17.15], [1.648, 6.863, 16.88], [8.668, 6.529, 18.928], [3.33, 1.317, 20.951], [3.108, 4.265, 15.878], [8.676, 9.099, 19.015], [5.365, 6.569, 15.428], [8.498, 4.692, 16.982], [3.339, 7.425, 17.372], [8.561, 1.385, 15.832], [7.136, 1.339, 17.009], [10.055, 7.8, 14.058], [8.745, 7.74, 15.502], [5.206, 4.958, 20.323]]}, "structure_after_r2SCAN": {"cell_angstrom": [10.5, 10.5, 30.0], "elements": "O O O O O Si Si O Si Si Si Si O O O O O O Si O O O Si O Si Si O Si Si O O O O O O Si O O O O Si O O O O Si Si Si O O O Si Si Si O O O O O O O Si O O O Si O O Si Si O O Hf O O O Hf Hf O O O O Hf O O Hf O O Hf O Hf O O O Hf O O O O O Hf Hf O O O O O O O Hf O O O O O O O Hf Hf Hf Hf O O O O O Hf O O Hf Hf O O Hf Hf O O Hf Hf O Hf Hf O O O Ga O O O Te O O O O Ga O O Te O O Te O Te O O Te Te", "tags": "00011101110100101100001110110011101000110001010010101100001001111000111112211211212111211122221112222112222221121112112221112222221211211211122111111111111111111111111", "positions_angstrom": [[0.65, 7.372, 8.784], [7.923, 1.244, 9.012], [8.606, 9.774, 5.999], [1.064, 5.846, 13.23], [2.366, 0.144, 11.434], [7.634, 6.788, 10.211], [7.054, 9.508, 6.442], [7.604, 5.472, 11.183], [8.212, 2.811, 9.29], [6.357, 6.596, 14.038], [3.577, 5.791, 7.374], [3.013, 9.334, 12.148], [9.646, 9.429, 8.307], [1.666, 3.479, 5.447], [9.044, 7.552, 10.302], [0.365, 2.667, 7.545], [0.56, 3.441, 12.426], [4.667, 6.0, 10.598], [6.63, 6.561, 7.177], [2.725, 1.775, 7.069], [2.504, 6.864, 6.775], [7.392, 6.573, 8.622], [1.262, 7.36, 13.793], [10.447, 1.258, 11.294], [7.24, 4.263, 12.268], [6.426, 0.661, 8.75], [5.625, 1.086, 10.168], [9.886, 2.77, 11.595], [10.016, 9.482, 6.739], [9.395, 3.806, 5.674], [9.543, 3.238, 10.081], [6.87, 3.358, 9.967], [5.305, 7.04, 12.894], [0.58, 0.2, 6.556], [5.867, 3.296, 12.119], [1.262, 1.297, 7.558], [8.175, 3.65, 7.988], [7.003, 2.709, 5.748], [4.239, 3.425, 10.009], [6.496, 7.832, 10.7], [0.353, 3.848, 6.399], [1.536, 0.612, 8.987], [5.041, 6.431, 7.466], [3.906, 9.896, 13.388], [3.737, 4.37, 6.628], [5.09, 7.375, 11.337], [5.783, 1.675, 6.057], [3.136, 2.977, 6.063], [8.488, 3.171, 12.388], [4.432, 2.27, 5.33], [1.911, 8.282, 12.625], [7.929, 3.869, 6.401], [3.555, 4.902, 10.2], [1.025, 0.289, 10.533], [6.676, 9.743, 8.015], [6.801, 7.912, 6.272], [5.627, 1.62, 7.692], [6.175, 0.134, 5.616], [2.238, 7.333, 15.042], [0.434, 5.36, 7.015], [0.163, 8.031, 6.322], [10.132, 8.404, 9.486], [0.358, 9.331, 10.559], [6.991, 5.118, 13.651], [4.021, 8.564, 11.137], [0.928, 6.899, 7.228], [2.892, 5.455, 8.806], [7.207, 5.324, 6.29], [5.556, 2.693, 10.603], [1.734, 4.475, 12.792], [2.517, 4.74, 11.403], [2.644, 3.772, 13.97], [2.046, 10.403, 20.524], [2.026, 0.187, 22.592], [10.77, 8.292, 24.602], [7.601, 3.962, 20.07], [7.132, 2.38, 18.768], [3.773, 1.604, 23.076], [3.57, 6.574, 20.91], [10.842, 1.306, 20.947], [7.275, 0.234, 24.547], [1.844, 5.034, 16.432], [10.771, 6.852, 23.079], [7.558, 7.743, 14.13], [2.043, 8.973, 19.067], [9.114, 5.22, 20.459], [5.522, 7.967, 22.788], [7.232, 9.315, 20.612], [3.737, 7.811, 19.373], [2.063, 10.167, 15.487], [5.523, 9.44, 24.177], [9.034, 5.438, 22.593], [3.772, 0.234, 24.548], [9.019, 7.964, 22.791], [3.681, 2.509, 19.149], [3.867, 9.318, 20.737], [9.044, 1.544, 19.125], [7.269, 8.293, 24.605], [5.522, 2.718, 22.785], [7.274, 5.483, 24.548], [5.523, 4.189, 24.176], [2.0, 5.139, 20.44], [2.036, 3.704, 18.934], [10.775, 5.483, 24.552], [3.773, 5.485, 24.55], [3.773, 8.294, 24.603], [9.034, 0.187, 22.593], [2.025, 5.437, 22.593], [10.775, 0.232, 24.55], [10.908, 2.488, 19.292], [10.764, 3.973, 20.752], [9.023, 2.715, 22.79], [5.573, 6.466, 18.991], [1.891, 6.473, 18.831], [9.514, 3.308, 15.724], [2.022, 7.965, 22.792], [10.791, 6.576, 20.89], [5.405, 8.247, 16.676], [3.771, 6.854, 23.077], [7.27, 6.854, 23.079], [2.023, 9.439, 24.178], [3.772, 4.031, 20.598], [5.434, 1.194, 18.82], [5.374, 3.674, 18.759], [5.527, 0.191, 22.592], [10.775, 3.042, 24.6], [9.023, 9.438, 24.178], [7.271, 3.044, 24.601], [2.026, 2.715, 22.788], [2.025, 4.188, 24.177], [10.759, 7.921, 19.318], [3.775, 3.043, 24.602], [7.528, 6.61, 20.882], [5.545, 10.469, 20.443], [7.272, 1.605, 23.077], [4.912, 9.993, 15.842], [10.75, 9.335, 20.778], [9.026, 4.189, 24.177], [7.395, 7.841, 19.209], [10.497, 1.072, 16.855], [8.994, 0.014, 20.478], [10.774, 1.602, 23.076], [5.524, 5.44, 22.591], [7.164, 1.342, 20.82], [3.394, 2.647, 16.624], [0.558, 9.842, 16.503], [9.856, 4.071, 18.44], [7.391, 4.072, 17.344], [9.276, 9.632, 15.686], [3.628, 0.482, 14.936], [2.002, 1.179, 18.931], [5.495, 8.909, 18.702], [7.372, 8.01, 17.028], [0.532, 8.105, 17.118], [2.007, 6.893, 16.835], [9.068, 6.512, 18.812], [3.764, 1.358, 20.871], [3.392, 4.275, 15.731], [9.077, 9.098, 18.956], [5.574, 6.652, 15.423], [9.03, 4.746, 16.929], [3.678, 7.544, 17.294], [8.975, 1.439, 15.729], [7.567, 1.406, 16.913], [10.26, 7.911, 14.048], [8.931, 7.781, 15.501], [5.616, 4.948, 20.249]]}, "run_times": ["melt and quench of 2 cells with the learned potential PET-MAD, 64 runs (167 atoms): 2,304 to 5,700 s each on 4 vCPUs (AMD EPYC, Intel Xeon).", "r²SCAN relaxation, 128 runs (167 atoms): 124 to 1,288 s each on 16 vCPUs (AMD EPYC, Intel Xeon).", "HSE06 single point, 3 runs (167 atoms): 437 to 602 s each on 16 vCPUs (AMD EPYC)."]}